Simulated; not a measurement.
{"formula": "BaCaCuO3", "space_group": "C2/m", "property": "dielectric response", "method": {"name": "r²SCAN finite displacements for the vibrations and the Born charges, by forces and Berry phases, and HSE06 perturbation theory for the electronic permittivity, at 0 K, in its magnetic order and averaged over that order's domains", "program": "dft", "known_error": "In our tests of this method on magnetic insulators in which HSE06 gave a value, most of them with a U, the electronic permittivity was typically 5% from the measured one (12 crystals, whose mean errors reached 10%), and the static one typically 7% (15, many measured at room temperature, whose mean errors reached 21%)."}, "notes": ["Perturbation theory here doesn't take r²SCAN with spin, so the electronic permittivity is HSE06's, on the same structure.", "The indices and the reflectance, at normal incidence, hold well below the gap and above the vibrations, and the polarisability is by Clausius and Mossotti's relation. A single permittivity is a mean over directions, and the single index and the reflectance follow from the mean electronic permittivity. The principal indices are listed lowest first, and the birefringence is their spread.", "Tensors have x along a and y in the plane of a and b, and a Born tensor is that of the atom at its site's listed position, with a row for each direction of the field. An element's sites are numbered in the structure's order.", "The listed frequencies are harmonic, at Γ and transverse, with each degenerate set given once. Stability away from Γ wasn't calculated.", "The remaining notes are on the crystal's structure and ground state.", "r²SCAN can choose the wrong magnetic order, or give one to a crystal that really has none."], "caution": "Some of these results are doubtful; see the notes after them.", "structure": {"cell": {"a": 12.998, "b": 3.91, "c": 7.148, "beta": 105.47}, "sites": [["Ba", "4i", 0.1447, 0, 0.0771], ["Ca", "4i", 0.1484, 0, 0.5685], ["Cu", "4i", 0.498, 0, 0.7137], ["O", "4i", 0.001, 0, 0.2859], ["O", "4i", 0.3418, 0, 0.6483], ["O", "4i", 0.3481, 0, 0.2024]], "relaxed_in": "r²SCAN", "starting_structure": "a calculated one from the Alexandria database"}, "values": {"static_permittivity": 14.1, "electronic_permittivity": 4.42, "ionic_permittivity": 9.71, "refractive_index": 2.1, "principal_refractive_indices": [1.94, 2.109, 2.249], "birefringence": 0.309, "reflectance_below_the_gap": 0.126, "electronic_polarisability_Å3_per_formula_unit": 11.1, "static_permittivity_tensor": [[12.1, 0, -1.1], [0, 15.4, 0], [-1.1, 0, 14.9]], "electronic_permittivity_tensor": [[4.4, 0, 0.18], [0, 5.06, 0], [0.18, 0, 3.81]], "born_charges_e": [{"site": "Ba", "mean": 2.76, "tensor": [[2.86, 0, -0.08], [0, 2.42, 0], [-0.05, 0, 2.99]]}, {"site": "Ca", "mean": 2.45, "tensor": [[2.53, 0, 0.04], [0, 2.3, 0], [0.02, 0, 2.52]]}, {"site": "Cu", "mean": 1.51, "tensor": [[1.69, 0, 0.45], [0, 2.61, 0], [0.44, 0, 0.23]]}, {"site": "O1", "mean": -2.17, "tensor": [[-1.53, 0, 0.09], [0, -3.25, 0], [0.09, 0, -1.72]]}, {"site": "O2", "mean": -2.27, "tensor": [[-2.73, 0, -0.11], [0, -2.1, 0], [-0.14, 0, -1.97]]}, {"site": "O3", "mean": -2.28, "tensor": [[-2.82, 0, -0.38], [0, -1.98, 0], [-0.35, 0, -2.05]]}], "infrared_active_frequencies_cm-1": [107, 135, 146, 182, 198, 219, 259, 304, 312, 318, 343, 396, 435, 485, 532], "permittivity_that_each_adds": [0.29, 0.41, 2.37, 1.59, 0.36, 0.78, 0.23, 0.83, 0.13, 1.07, 0.17, 0.58, 0.19, 0.37, 0.34], "other_optical_frequencies_cm-1": [84, 102, 109, 133, 154, 159, 167, 180, 244, 257, 295, 307, 339, 370, 388, 475, 497, 527], "highest_polar_longitudinal_frequency_cm-1": 610}, "ground_state": {"method": "r²SCAN", "program": "dft", "energy_above_hull_meV_per_atom": 39, "magnetic_order": "antiferromagnetic"}, "notes_on_the_results": {"notes": ["Of the 9.71 that the ions add to the mean permittivity, 2.37 comes from the vibration at 146 cm⁻¹ (kinetic energy 41% Cu, 33% Ba and 22% O), 1.59 from that at 182 cm⁻¹ (59% Ca, 26% Cu and 14% O) and 1.07 from that at 318 cm⁻¹ (79% O and 21% Cu). The lowest vibration that adds 0.1 or more is at 107 cm⁻¹ (50% Ba, 27% Ca and 15% Cu), and adds 0.29. The polar vibrations' mean frequency, weighted by what each adds and taken over inverse squares, is 191 cm⁻¹.", "The lowest optical vibration's kinetic energy is 97% Ba, and the highest one's 89% O and 11% Cu.", "Where the gap without exact exchange is narrow or closed, as it is here, HSE06's electronic permittivity can be far off.", "Whether it has a gap depends on its magnetic state, since it is a metal in at least one other that was tried.", "The structure's symmetry forbids piezoelectricity.", "For comparison, the crystal was relaxed again and calculated wholly in PBEsol, with a U of 7 eV on Cu. Its volume there is 1.6% smaller. Its gap on the k-mesh is then 1.22 eV. That gives a mean electronic permittivity of 7.19 and a static one of 17.7, with the lowest vibration at 83 cm⁻¹. That relaxation, and any run in PBEsol with phonons or Berry phases, count in this record's times, but not in its values.", "The remaining notes are on the crystal's structure and ground state.", "Without a U, the gap in r²SCAN of a compound with moments on an open d shell can be several times too narrow."]}, "run_times": {"this_property": ["r²SCAN finite-difference Γ-point phonons with their ground state (24 atoms, 75 k-points, spin-polarised): 24 min on 16 vCPUs (Intel Xeon).", "r²SCAN single point with Berry-phase polarisation, 37 runs (24 atoms, 180 k-points, spin-polarised): 61 s to 4.6 min each on 16 vCPUs, summing to 93 min.", "HSE06 single point (24 atoms, 24 k-points, spin-polarised): 51 s on 16 vCPUs (Intel Xeon).", "HSE06 DFPT permittivity and Born charges with their ground state (24 atoms, 24 k-points, further k-points of its own for the field's response, spin-polarised): 14 min on 32 vCPUs (Intel Xeon).", "PBEsol+U single point, 3 runs (24 atoms, spin-polarised): from 12 s (36 k-points) to 23 s (120 k-points) on 16 vCPUs (AMD EPYC), summing to 48 s.", "PBEsol+U single point, 2 runs (24 atoms, 18 k-points, spin-polarised, light settings): 11 s each on 4 vCPUs (AMD EPYC).", "PBEsol+U search for the lowest filling of the orbitals, 2 runs (24 atoms, 12 k-points, spin-polarised, light settings): 10 to 20 s each on 4 vCPUs (AMD EPYC).", "PBEsol+U relaxation (24 atoms, 36 k-points, spin-polarised, 5 steps): 18 s on 16 vCPUs (AMD EPYC).", "PBEsol+U single point with band energies, 3 runs (24 atoms, 120 k-points, spin-polarised): from 24 s (bands at 15 k-points) to 42 s (bands at 75 k-points) on 16 vCPUs (AMD EPYC), summing to 94 s.", "PBEsol+U DFPT Γ-point phonons, permittivity and Born charges with their ground state (24 atoms, 75 k-points, further k-points of its own for the field's response, spin-polarised): 10 min on 16 vCPUs (Intel Xeon).", "Together these used 43 vCPU-hours."]}}